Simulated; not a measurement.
{"formula": "C13H9BrF3N", "space_group": "P2_1/m", "property": "Bader charges", "method": {"name": "r²SCAN+rVV10, with Bader's analysis of the density", "program": "our DFT code", "known_error": "In our tests on over 100 crystals, our DFT code's and VASP's mean charges of an element differed by 0.01 e in the median, and by about 0.3 e at most, in perchlorates, where our DFT code's match a calculation with all the electrons."}, "notes": ["Sites are numbered by element in the order of the structure's list, and are given only where an element's atoms differ by 0.05 e or more.", "A Bader charge is not an oxidation state: in a salt it's usually smaller, and in an alloy it also counts how the atoms share the space.", "Our own script averages the atoms' charges, and gives any maximum of the density on a bond between two like atoms of a non-metal or metalloid to those atoms.", "The remaining notes are on the crystal's structure and ground state.", "In a crystal of molecules, the gap in r²SCAN+rVV10 was typically 35 to 45% narrower than by G₀W₀ in our tests."], "values": {"mean_charges_e": {"C": 0.22, "H": 0.05, "N": -1.29, "Br": 0.0, "F": -0.68}, "charges_of_unlike_sites_e": {"C1": 0.51, "C2": -0.02, "C3": 0.64, "C4": 0.01, "C5": 0.0, "C6": 1.83, "C7": -0.01, "C8": -0.01, "C9": -0.11, "C10": 0.01, "C11": 0.01, "C12": 0.02, "C13": -0.03, "H1": 0.09, "H2": 0.1, "H3": 0.08, "H4": 0.01, "H5": 0.05, "H6": 0.04}, "mean_basin_volumes_Å3": {"C": 8.9, "H": 6.3, "N": 14.9, "Br": 34.3, "F": 15.6}}, "structure": {"cell": {"a": 7.651, "b": 6.857, "c": 10.684, "beta": 104.66}, "sites": [["C", "2e", 0.018, 0.25, 0.305], ["C", "2e", 0.0709, 0.25, 0.1873], ["C", "2e", 0.0962, 0.25, 0.5256], ["C", "2e", 0.0975, 0.25, 0.7522], ["C", "2e", 0.2219, 0.25, 0.6584], ["C", "2e", 0.6243, 0.25, 0.9386], ["C", "2e", 0.7025, 0.25, 0.179], ["C", "2e", 0.7593, 0.25, 0.067], ["C", "2e", 0.7808, 0.25, 0.4199], ["C", "2e", 0.8294, 0.25, 0.3001], ["C", "2e", 0.8992, 0.25, 0.6692], ["C", "2e", 0.9136, 0.25, 0.5327], ["C", "2e", 0.9448, 0.25, 0.0704], ["H", "2e", 0.2141, 0.25, 0.1928], ["H", "2e", 0.56, 0.25, 0.1753], ["H", "2e", 0.9868, 0.25, -0.0192], ["H", "4f", 0.1238, 0.1223, 0.8149], ["H", "4f", 0.1769, 0.6227, 0.3125], ["H", "4f", 0.3111, 0.123, 0.6706], ["N", "2e", 0.1492, 0.25, 0.418], ["Br", "2e", 0.5353, 0.25, 0.4242], ["F", "2e", 0.4529, 0.25, 0.9488], ["F", "4f", 0.357, 0.5922, 0.1332]], "relaxed_in": "r²SCAN+rVV10", "starting_structure": "a measured one from the Crystallography Open Database"}, "ground_state": {"method": "r²SCAN+rVV10", "program": "our DFT code", "energy_above_hull_meV_per_atom": 244, "magnetic_order": "none"}, "notes_on_the_results": {"notes": ["The remaining notes are on the crystal's structure and ground state.", "Its volume ends 7% smaller than in the measured structure from which it began. The calculation leaves out thermal and zero-point expansion."]}, "run_times": {"this_property": ["Our DFT code, r²SCAN+rVV10 single point with Bader charges (54 atoms, 72 k-points): 27 s on 16 vCPUs (AMD EPYC)."]}}